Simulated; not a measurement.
{"formula": "Ni9Zn2Al", "space_group": "P4/mmm", "property": "magnetic moments under pressure", "method": {"name": "r²SCAN, from cells of slightly less and more volume with the shape and atoms relaxed, at 0 K", "program": "dft", "known_error": "In our tests of r²SCAN on three strongly magnetic metals, the net moment's fall with pressure was within 12% of the measured one in two of them, but three times too small in YFe₂, and in 29 crystals whose d ln m/d ln V was 1 or more, another meta-GGA found no magnetic order in half, and typically differed by a factor of two in the rest."}, "notes": ["The remaining notes are on the crystal's structure and ground state.", "r²SCAN can give a metal moments that are too large, or that the real one lacks, and can choose the wrong order."], "values": {"log_moment_slope_with_log_volume": 0.96, "hydrostatic_bulk_modulus_GPa": 196}, "structure": {"cell": {"a": 3.53, "c": 10.598}, "sites": [["Ni", "1a", 0, 0, 0], ["Ni", "2e", 0, 0.5, 0.5], ["Ni", "2g", 0, 0, 0.3329], ["Ni", "4i", 0, 0.5, 0.1659], ["Zn", "2h", 0.5, 0.5, 0.3335], ["Al", "1c", 0.5, 0.5, 0]], "relaxed_in": "r²SCAN", "starting_structure": "a calculated one from the Alexandria database"}, "ground_state": {"method": "r²SCAN", "program": "dft", "energy_above_hull_meV_per_atom": 16, "magnetic_order": "ferromagnetic"}, "notes_on_the_results": {"notes": ["With 2% less and more volume (steps of 0.02 in ln V), and the shape and atoms relaxed, in the same magnetic order, the pressure changes by +4.10 and −3.73 GPa, which is a bulk modulus of 196 GPa. Each 1% of volume changes a by 0.33% and c by 0.34%.", "The integral of the spin density's size, which is 0.42 μB per atom, changes by −1.91% when squeezed and by +1.94% when stretched, so d ln m/d ln V is 0.96. The net moment changes by −0.050 and +0.051 μB per formula unit."]}, "run_times": {"this_property": ["r²SCAN relaxation in a fixed cell, 7 runs (12 atoms, 726 k-points, spin-polarised): from 13 s (1 step) to 61 s (3 steps) on 16 vCPUs, summing to 4.5 min."]}}